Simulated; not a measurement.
{"formula": "Ag3CuF7", "space_group": "Cm", "property": "magnetic ground state among collinear orders", "method": {"name": "r²SCAN", "program": "dft", "known_error": "On oxides and halides that come out as metals without a U in our tests, it told rightly whether a magnet has a net moment or is an antiferromagnet in 25 of 44, and gave moments to 32 of 38 that have no magnetic order. Its competing phases and elements may have used one too. Put on one zero, their energies agreed within 0.13 meV per atom in nine of ten, but about one magnetic run in fifty ended in another state."}, "notes": ["The moments are spins alone, and a site's is that within a sphere whose radius is about 0.4 of its atom's shortest bond.", "A label such as Ag1 counts that element's sites, in the structure's order.", "Without a U, r²SCAN can turn an insulating oxide or halide with moments into a metal.", "r²SCAN can give a metal moments that are too large, or that the real one lacks, and can choose the wrong order."], "caution": "Some of these results are doubtful; see the notes after them.", "values": {"magnetic_order": "ferromagnetic", "kind_of_order_is_decided_in_this_method": false, "net_moment_μB_per_formula_unit": 3.0, "magnetisation_T": 0.24, "site_moments_μB": {"Ag1": 0.25, "Ag2": 0.31, "Cu": 1.08, "F1": 0.13, "F2": 0.12, "F3": 0.17, "F4": 0.16, "F5": 0.15}, "spin_polarisation_at_fermi_level_percent": -100, "whole_band_gap_of_the_insulating_spin_eV": 2.65, "list_of_orders": [{"order": "parallel spins", "energy_meV_per_magnetic_atom": 0}, {"order": "spins opposed in none of the Cu–Cu pairs at 5.33 Å and all at 6.07 Å", "energy_meV_per_magnetic_atom": 6.1}, {"order": "spins opposed in all of the Cu–Cu pairs at 5.33 Å and all at 6.07 Å", "energy_meV_per_magnetic_atom": 12.0}, {"order": "spins opposed in all of the Cu–Cu pairs at 5.33 Å and none at 6.07 Å", "energy_meV_per_magnetic_atom": 13.8}]}, "structure": {"cell": {"a": 7.937, "b": 7.114, "c": 6.066, "beta": 119.99}, "sites": [["Ag", "2a", 0, 0, 0], ["Ag", "4b", 0.0065, 0.2937, 0.4832], ["Cu", "2a", 0.4958, 0, 0.9735], ["F", "2a", 0.2978, 0, 0.0714], ["F", "2a", 0.6823, 0, 0.848], ["F", "2a", 0.9871, 0, 0.4017], ["F", "4b", 0.1242, 0.3082, 0.2207], ["F", "4b", 0.374, 0.1997, 0.7319]], "relaxed_in": "r²SCAN", "starting_structure": "a calculated one from the Alexandria database"}, "ground_state": {"method": "r²SCAN", "program": "dft", "energy_above_hull_meV_per_atom": 47}, "notes_on_the_results": {"notes": ["A second start reached a lower form with another magnetic state, so the kind of order isn't decided.", "By their coarse meshes of k-points, the list's energies can be several meV off.", "The polarisation is averaged over about 0.1 eV, and is negative since it favours the minority spin.", "Started from a learned potential's guess instead, DFT relaxes the crystal into another form, with space group Cm and 13.21 Å³ per atom, which is 6 meV per atom lower, and which the energy above the hull doesn't count. That form is antiferromagnetic, with moments of up to 1.10 μB within atomic spheres.", "The pairs that F bridges at over 140° are Ag–F–Cu at 4.02 Å (155°); and Ag–F–Ag at 4.18 Å (156°).", "This is the lowest state found from 23 collinear starts. The list's distances and energies, per Cu, are from rougher runs with fewer k-points, on the structure relaxed from parallel spins. With the full k-points, and relaxed only where that promised a gain, the best other state lies 6.0 meV per Cu higher. The list leaves out further states, from +12.9 up.", "It is a half-metal, with its gap in the majority spin."]}}